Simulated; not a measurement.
{"material": "amorphous Mg₀.₉Ca₀.₁O₁ on 4H-SiC", "family": "amorphous insulators on GaN and silicon carbide", "design": {"channel": "4H-SiC", "host": "Mg", "guest": "Ca", "share": 0.1, "nitrogen": 0}, "what": "one cell of amorphous Mg₀.₉Ca₀.₁O₁", "formula": "Ca7Mg58O65", "method": "Quenched from the melt with the learned potential PET-MAD, which also gave the vibrations, and relaxed with its cell in r²SCAN (our DFT code). The gap with vibrations is from one snapshot, so its difference from the gap at rest is noisy. A gap is at Γ. It passes over one filled level for every 20 anions, and up to as many empty ones that are spread over fewer than ten atoms. The optical permittivity is from r²SCAN in VASP.", "check_against_measurements": {"summary": "Barriers for holes were compared with 18 photoemission values from three groups, mostly of simple oxides on GaN. A change of insulator within one group's values was 0.63 eV off, against 1.03 eV for predicting no change, but among the metal oxides alone it was hardly better than predicting no change. Barriers for electrons failed the same check (1.6 eV off, no better than no change), and oxynitrides, the interface's own dipole and the other properties are unchecked.", "properties": {"barrier for holes": {"bar": "missed, with an error in a change of 0.63 eV, where 0.5 was allowed and predicting no change gives 1.03", "least_change_taken_as_resolved": "0.65 eV"}}, "failed": {"barrier for electrons": "an error in a change of 1.63 eV, against a bar of 0.50 and 1.60 for predicting no change"}}, "known_limit": "Against 12 measured cases on GaN and SiC, ten of this method's conduction edges were within about 0.8 eV, as often high as low. MgO's was about 3 eV too low, and that of an oxide of Al and Ti 1.5 eV too high. So a change in the barrier for electrons between insulators was no better than predicting none.", "caveats": ["By our own rule, a cell is partly crystallised if its cations' strongest Bragg peak is over half a perfect crystal's. Glassy ones have 0.15 to 0.4 of it, and some lie between.", "The hybrid's gaps of these glasses can miss those of real films by about 2 eV either way. Silica's is 9.9 eV against a measured 8.9 (Afanas'ev and Stesmans, 2000), and MgO's barriers on GaN are 2.3 eV for holes and 0.1 for electrons, against a measured 1.2 and 2.8 (Supardan and colleagues, 2019)."], "quench_ps": 13.8, "partly_crystallised": false, "density_g_cm3": 2.801, "optical_permittivity_zz": 2.909, "gap_ev": {"r2scan": 3.114, "hse06": 4.063, "dielectric_dependent_pbe0": 5.654, "dielectric_dependent_pbe0_with_vibrations": 5.393}, "cations": {"Ca": {"anions_around": 5.286, "median_bond_angstrom": 2.374}, "Mg": {"anions_around": 4.31, "median_bond_angstrom": 2.005}}, "largest_force_left_ev_angstrom": 0.028, "structure_from_learned_potential": {"lattice_angstrom": [[11.779, 0.0, 0.0], [0.0, 11.779, 0.0], [0.0, 0.0, 11.779]], "sites_fractional": [["Mg", 0.424, 0.1407, 0.3072], ["Mg", 0.0032, 0.0212, 0.9363], ["Mg", 0.6395, 0.2166, 0.1438], ["O", 0.1774, 0.1115, 0.5458], ["O", 0.156, 0.8253, 0.1663], ["Mg", 0.0416, 0.5364, 0.8651], ["Ca", 0.4453, 0.3987, 0.5122], ["O", 0.7636, 0.207, 0.4864], ["Mg", 0.4448, 0.0086, 0.0906], ["Mg", 0.1901, 0.8794, 0.7484], ["O", 0.2539, 0.3272, 0.1731], ["Mg", 0.5934, 0.752, 0.1852], ["O", 0.9492, 0.3315, 0.1391], ["Mg", 0.7123, 0.3734, 0.5263], ["Mg", 0.5644, 0.596, 0.6305], ["O", 0.7834, 0.7456, 0.9118], ["Mg", 0.6957, 0.1234, 0.3627], ["O", 0.3145, 0.2249, 0.4032], ["O", 0.5223, 0.2702, 0.8531], ["O", 0.9534, 0.8413, 0.359], ["O", 0.0584, 0.5407, 0.2653], ["O", 0.0431, 0.2546, 0.3922], ["Mg", 0.6604, 0.5311, 0.1068], ["Mg", 0.5564, 0.4053, 0.2769], ["Mg", 0.9104, 0.7223, 0.4716], ["O", 0.2961, 0.6095, 0.164], ["O", 0.487, 0.7421, 0.3235], ["Mg", 0.5428, 0.1251, 0.9247], ["O", 0.5681, 0.228, 0.3103], ["Mg", 0.0225, 0.9086, 0.2252], ["O", 0.9875, 0.164, 0.8501], ["O", 0.3662, 0.8605, 0.7205], ["Mg", 0.836, 0.7063, 0.0688], ["O", 0.5567, 0.7535, 0.5567], ["O", 0.6823, 0.4615, 0.9138], ["O", 0.5703, 0.6586, 0.0499], ["Mg", 0.3668, 0.0229, 0.7515], ["O", 0.6095, 0.3783, 0.1212], ["O", 0.9474, 0.654, 0.7829], ["O", 0.7602, 0.7081, 0.4046], ["O", 0.3917, 0.5726, 0.644], ["O", 0.6336, 0.5633, 0.2654], ["Mg", 0.4401, 0.2635, 0.712], ["Mg", 0.9775, 0.3764, 0.301], ["O", 0.32, 0.0628, 0.1861], ["O", 0.1265, 0.0086, 0.3126], ["Mg", 0.3278, 0.2099, 0.0909], ["Mg", 0.6019, 0.6455, 0.4094], ["Mg", 0.9285, 0.1973, 0.509], ["Mg", 0.9506, 0.7886, 0.8926], ["Ca", 0.0648, 0.2957, 0.9818], ["Ca", 0.2868, 0.8966, 0.2898], ["Mg", 0.6625, 0.3311, 0.7715], ["O", 0.4133, 0.4611, 0.3362], ["O", 0.5611, 0.7966, 0.8446], ["Mg", 0.1599, 0.7645, 0.0131], ["O", 0.6846, 0.9313, 0.6873], ["Mg", 0.6929, 0.9686, 0.121], ["Mg", 0.5313, 0.9028, 0.3579], ["O", 0.395, 0.4786, 0.9805], ["Ca", 0.318, 0.5671, 0.8322], ["O", 0.5413, 0.9178, 0.183], ["O", 0.3112, 0.7234, 0.9455], ["Mg", 0.6378, 0.6568, 0.894], ["Ca", 0.0606, 0.9388, 0.4973], ["O", 0.3049, 0.3275, 0.6485], ["O", 0.398, 0.999, 0.9231], ["O", 0.7563, 0.193, 0.7629], ["Mg", 0.7925, 0.8533, 0.321], ["Mg", 0.1205, 0.5687, 0.4198], ["O", 0.751, 0.0956, 0.2118], ["Mg", 0.249, 0.4798, 0.6275], ["Mg", 0.793, 0.555, 0.3107], ["O", 0.8276, 0.547, 0.1255], ["O", 0.016, 0.2952, 0.6272], ["O", 0.7748, 0.2218, 0.0225], ["O", 0.6825, 0.9505, 0.4109], ["Mg", 0.409, 0.6319, 0.0489], ["Mg", 0.4118, 0.8337, 0.8841], ["O", 0.8077, 0.4083, 0.6687], ["Mg", 0.3442, 0.105, 0.5236], ["O", 0.2382, 0.6913, 0.3848], ["Mg", 0.5321, 0.384, 0.9735], ["Mg", 0.706, 0.839, 0.5358], ["O", 0.2073, 0.0436, 0.7667], ["Mg", 0.8549, 0.9643, 0.6863], ["Mg", 0.9034, 0.2874, 0.7578], ["Mg", 0.3752, 0.6179, 0.3088], ["Mg", 0.7952, 0.1151, 0.8987], ["Mg", 0.1638, 0.1469, 0.3835], ["O", 0.6634, 0.0177, 0.962], ["O", 0.1253, 0.4824, 0.9975], ["Mg", 0.5375, 0.8476, 0.691], ["Ca", 0.3324, 0.7417, 0.5583], ["O", 0.4074, 0.9985, 0.4081], ["Mg", 0.9986, 0.5257, 0.1069], ["O", 0.113, 0.8878, 0.9058], ["Mg", 0.8821, 0.1691, 0.1407], ["O", 0.1444, 0.8016, 0.6157], ["O", 0.7562, 0.8176, 0.1646], ["O", 0.8746, 0.9478, 0.854], ["Mg", 0.16, 0.6739, 0.2319], ["Mg", 0.0612, 0.6667, 0.6629], ["Mg", 0.2618, 0.4644, 0.0868], ["O", 0.9224, 0.415, 0.8841], ["Mg", 0.168, 0.2891, 0.5453], ["O", 0.6049, 0.505, 0.4979], ["O", 0.1901, 0.1502, 0.0145], ["O", 0.9552, 0.0568, 0.6004], ["O", 0.156, 0.5534, 0.7406], ["O", 0.8623, 0.8135, 0.6034], ["Mg", 0.1499, 0.0763, 0.1563], ["O", 0.991, 0.0374, 0.1073], ["O", 0.2034, 0.4399, 0.4725], ["O", 0.4517, 0.1075, 0.6511], ["Ca", 0.6488, 0.1265, 0.6201], ["O", 0.5768, 0.3134, 0.627], ["O", 0.6868, 0.6159, 0.737], ["Mg", 0.0789, 0.1288, 0.6953], ["Mg", 0.9348, 0.4439, 0.5599], ["Mg", 0.8141, 0.3822, 0.0189], ["O", 0.001, 0.5964, 0.5282], ["O", 0.855, 0.4337, 0.408], ["Mg", 0.2754, 0.3707, 0.3293], ["Mg", 0.231, 0.0264, 0.9255], ["O", 0.0023, 0.6918, 0.0247], ["Mg", 0.8075, 0.722, 0.7285], ["Mg", 0.7019, 0.8901, 0.8674], ["O", 0.4902, 0.1688, 0.0742], ["Mg", 0.8055, 0.5101, 0.8009]]}, "structure_after_r2scan": {"lattice_angstrom": [[11.685, 0.106, -0.012], [0.106, 11.518, 0.019], [-0.012, 0.019, 12.027]], "sites_fractional": [["Mg", 0.4224, 0.1425, 0.3141], ["Mg", 0.0015, 0.0198, 0.9345], ["Mg", 0.6351, 0.2182, 0.147], ["O", 0.1734, 0.1083, 0.5341], ["O", 0.1615, 0.8484, 0.1584], ["Mg", 0.0458, 0.5234, 0.8587], ["Ca", 0.4398, 0.3909, 0.5025], ["O", 0.7659, 0.205, 0.4885], ["Mg", 0.4424, 0.0097, 0.0951], ["Mg", 0.1961, 0.8738, 0.7463], ["O", 0.2485, 0.3352, 0.1737], ["Mg", 0.5911, 0.749, 0.1915], ["O", 0.9482, 0.3318, 0.1412], ["Mg", 0.7137, 0.3705, 0.5251], ["Mg", 0.5706, 0.5778, 0.6244], ["O", 0.7854, 0.7396, 0.9174], ["Mg", 0.6966, 0.1262, 0.3647], ["O", 0.3126, 0.2332, 0.4031], ["O", 0.523, 0.2706, 0.8519], ["O", 0.953, 0.8361, 0.3578], ["O", 0.0534, 0.5466, 0.2665], ["O", 0.046, 0.2612, 0.3945], ["Mg", 0.6599, 0.5346, 0.1099], ["Mg", 0.5579, 0.4137, 0.2811], ["Mg", 0.9096, 0.722, 0.4747], ["O", 0.2874, 0.6193, 0.1578], ["O", 0.4771, 0.7488, 0.3282], ["Mg", 0.5329, 0.1239, 0.9275], ["O", 0.5662, 0.2315, 0.3134], ["Mg", 0.0119, 0.9112, 0.2255], ["O", 0.0065, 0.1621, 0.8442], ["O", 0.3736, 0.8476, 0.7226], ["Mg", 0.8367, 0.7094, 0.073], ["O", 0.5572, 0.7447, 0.5559], ["O", 0.6811, 0.4647, 0.914], ["O", 0.5668, 0.6628, 0.0526], ["Mg", 0.3795, 0.0143, 0.7447], ["O", 0.6048, 0.3825, 0.1252], ["O", 0.9486, 0.6506, 0.7862], ["O", 0.7569, 0.7104, 0.4106], ["O", 0.3963, 0.5639, 0.6406], ["O", 0.6335, 0.5772, 0.2632], ["Mg", 0.4423, 0.2645, 0.7105], ["Mg", 0.9754, 0.3793, 0.3007], ["O", 0.3222, 0.064, 0.1963], ["O", 0.1193, 0.0068, 0.3108], ["Mg", 0.3212, 0.2101, 0.1014], ["Mg", 0.5953, 0.6485, 0.4106], ["Mg", 0.9331, 0.1956, 0.5089], ["Mg", 0.9521, 0.7841, 0.8979], ["Ca", 0.0641, 0.2888, 0.9885], ["Ca", 0.2881, 0.893, 0.301], ["Mg", 0.6642, 0.3294, 0.7704], ["O", 0.4101, 0.4687, 0.3322], ["O", 0.5631, 0.7925, 0.8534], ["Mg", 0.1637, 0.7736, 0.0131], ["O", 0.6865, 0.9193, 0.6933], ["Mg", 0.6922, 0.9683, 0.1244], ["Mg", 0.5305, 0.9086, 0.3607], ["O", 0.3923, 0.4806, 0.9769], ["Ca", 0.3281, 0.5747, 0.8248], ["O", 0.5422, 0.9213, 0.1892], ["O", 0.3103, 0.7274, 0.9432], ["Mg", 0.6396, 0.6488, 0.8987], ["Ca", 0.0645, 0.9373, 0.496], ["O", 0.3035, 0.3144, 0.6381], ["O", 0.3991, 0.0033, 0.9199], ["O", 0.76, 0.186, 0.7637], ["Mg", 0.7898, 0.8551, 0.3252], ["Mg", 0.1198, 0.578, 0.4179], ["O", 0.7512, 0.0958, 0.2156], ["Mg", 0.2502, 0.4739, 0.6278], ["Mg", 0.7912, 0.5614, 0.315], ["O", 0.8268, 0.5458, 0.1204], ["O", 0.0184, 0.2966, 0.6237], ["O", 0.7734, 0.2217, 0.0238], ["O", 0.6812, 0.9539, 0.4171], ["Mg", 0.4059, 0.6345, 0.0469], ["Mg", 0.4143, 0.8358, 0.8874], ["O", 0.8078, 0.4082, 0.6679], ["Mg", 0.3407, 0.1129, 0.5286], ["O", 0.2296, 0.7046, 0.3754], ["Mg", 0.5316, 0.3821, 0.9762], ["Mg", 0.7059, 0.8357, 0.5379], ["O", 0.2192, 0.0414, 0.752], ["Mg", 0.8575, 0.9659, 0.6918], ["Mg", 0.9085, 0.2814, 0.7563], ["Mg", 0.3656, 0.6254, 0.3019], ["Mg", 0.7851, 0.1122, 0.9036], ["Mg", 0.1655, 0.1473, 0.372], ["O", 0.658, 0.0157, 0.9678], ["O", 0.1184, 0.4795, 0.9974], ["Mg", 0.5459, 0.8222, 0.6984], ["Ca", 0.3404, 0.7402, 0.5546], ["O", 0.4045, 0.0018, 0.4149], ["Mg", 0.9985, 0.5239, 0.109], ["O", 0.1145, 0.8897, 0.8977], ["Mg", 0.8814, 0.1684, 0.1411], ["O", 0.1516, 0.7964, 0.615], ["O", 0.7568, 0.8166, 0.172], ["O", 0.8709, 0.9471, 0.8577], ["Mg", 0.1473, 0.6866, 0.2247], ["Mg", 0.0611, 0.6655, 0.6644], ["Mg", 0.2583, 0.4689, 0.0813], ["O", 0.9216, 0.408, 0.8809], ["Mg", 0.1646, 0.2902, 0.5307], ["O", 0.6033, 0.4972, 0.4837], ["O", 0.1929, 0.142, 0.0204], ["O", 0.9574, 0.055, 0.6032], ["O", 0.1615, 0.5501, 0.7424], ["O", 0.8671, 0.812, 0.6055], ["Mg", 0.1578, 0.0404, 0.1472], ["O", 0.9865, 0.0339, 0.1017], ["O", 0.2082, 0.4486, 0.4717], ["O", 0.4584, 0.1067, 0.6476], ["Ca", 0.6514, 0.1217, 0.6199], ["O", 0.5776, 0.319, 0.6291], ["O", 0.6846, 0.6191, 0.7356], ["Mg", 0.0875, 0.1298, 0.6875], ["Mg", 0.9343, 0.443, 0.5581], ["Mg", 0.8146, 0.3847, 0.0165], ["O", 0.0029, 0.5955, 0.5307], ["O", 0.8534, 0.4358, 0.4085], ["Mg", 0.2711, 0.3796, 0.3251], ["Mg", 0.2295, 0.0386, 0.9083], ["O", 0.0056, 0.7048, 0.0409], ["Mg", 0.8066, 0.7276, 0.7317], ["Mg", 0.7007, 0.8865, 0.8744], ["O", 0.4861, 0.1733, 0.0741], ["Mg", 0.8083, 0.5102, 0.7993]]}, "run_times": ["r²SCAN and HSE06 on the channel's crystal in our DFT code (8 atoms): 8 s on 16 vCPUs (Intel Xeon).", "melt, quench and vibrations of the glass with PET-MAD, 6 runs (130 atoms): 2,389 to 3,656 s each on 4 vCPUs (AMD EPYC).", "r²SCAN relaxation of the glass in our DFT code, 6 runs (130 atoms): 219 to 812 s each on 16 vCPUs (Intel Xeon).", "levels of the glass in our DFT code, once with HSE06 and twice with dielectric-dependent PBE0, 6 runs (130 atoms): 384 to 831 s each on 16 vCPUs (Intel Xeon).", "melt and quench of the insulator on the channel with PET-MAD, 10 runs (300 atoms): 843 to 1,859 s each on 16 vCPUs (AMD EPYC, Intel Xeon).", "r²SCAN relaxation of the stack in our DFT code, 10 runs (396 atoms): 159 to 641 s each on 16 vCPUs (Intel Xeon)."]}